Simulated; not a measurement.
{"formula": "C7H11N3O2S", "space_group": "P-1", "property": "effective masses", "method": {"name": "r²SCAN+rVV10 without spin–orbit coupling or phonons, as the bare bands' conductivity masses, averaged over each edge's carriers at 300 K", "program": "The DFT code and BoltzTraP2 26.3.1"}, "notes": ["A carrier's mass is the harmonic mean over directions.", "The distance to the next band is the least at one k-point, among the states within 0.1 eV of the edge.", "Values are capped at 50 mₑ. A heavier mass is only rough, and the interpolation's noise can make it far too light.", "Coordinates of k are in the reciprocal axes of the conventional cell.", "The remaining notes are on the crystal's structure and ground state.", "In a crystal of molecules, the gap in r²SCAN+rVV10 was typically 35 to 45% narrower than by G₀W₀ in our tests."], "values": {"electron_mass_mₑ": 5.7, "electron_masses_by_direction_mₑ": {"at 4° from b": 3.2, "at 4° from the normal to the bc plane": 5.8, "at 11° from c": 23}, "electron_density_of_states_mass_mₑ": 5.5, "effective_density_of_conduction_states_at_300_K_per_cm3": 3.2e+20, "conduction_bottom_at": "zone-boundary point k = (0.5, 0, 0)", "distance_to_the_next_conduction_band_eV": 0.25, "hole_mass_mₑ": 4.3, "hole_masses_by_direction_mₑ": {"at 5° from [1−11]": 1.6, "at 20° from [1−1−1]": 15, "at 17° from [110]": "over 50"}, "hole_density_of_states_mass_mₑ": 9.5, "effective_density_of_valence_states_at_300_K_per_cm3": 7.3e+20, "valence_top_at": "near k = (−0.24, 0.12, 0.4)", "distance_to_the_next_valence_band_eV": 0.1}, "structure": {"cell": {"a": 6.929, "b": 7.306, "c": 9.777, "alpha": 81.76, "beta": 73.12, "gamma": 64.35}, "sites": [["C", "2i", 0.0505, 0.2396, 0.3837], ["C", "2i", 0.1192, 0.2238, 0.2317], ["C", "2i", 0.1529, 0.2066, 0.9502], ["C", "2i", 0.1587, 0.7407, 0.5235], ["C", "2i", 0.2373, 0.2291, 0.4209], ["C", "2i", 0.3555, 0.6852, 0.1383], ["C", "2i", 0.3807, 0.6993, 0.2834], ["H", "2i", 0.0828, 0.1735, 0.8757], ["H", "2i", 0.1354, 0.285, 0.6305], ["H", "2i", 0.1718, 0.3487, 0.9201], ["H", "2i", 0.2269, 0.8263, 0.1113], ["H", "2i", 0.3122, 0.0817, 0.9526], ["H", "2i", 0.3133, 0.5585, 0.135], ["H", "2i", 0.4075, 0.2538, 0.5473], ["H", "2i", 0.4097, 0.8329, 0.2903], ["H", "2i", 0.4513, 0.8039, 0.7131], ["H", "2i", 0.5089, 0.6631, 0.0572], ["H", "2i", 0.5134, 0.5633, 0.3125], ["O", "2i", 0.1735, 0.7199, 0.3859], ["O", "2i", 0.3122, 0.7414, 0.5625], ["N", "2i", 0.2716, 0.2323, 0.5489], ["N", "2i", 0.3254, 0.2042, 0.1794], ["N", "2i", 0.3945, 0.2066, 0.2976], ["S", "2i", 0.0427, 0.7708, 0.8773]], "relaxed_in": "r²SCAN+rVV10", "starting_structure": "a measured one from the Crystallography Open Database"}, "ground_state": {"method": "r²SCAN+rVV10", "program": "dft", "energy_above_hull_meV_per_atom": 194, "magnetic_order": "none"}, "notes_on_the_results": {"notes": ["Holes, whose edge lies at a point near k = (−0.24, 0.12, 0.4): 1.60 mₑ at 5° from [1−11], 14.8 at 20° from [1−1−1] and 110 at 17° from [110], with a harmonic mean of 4.28. Their density-of-states mass, with all bands and valleys, is 9.50 mₑ. At the edge's own wavevector, the next band lies 0.34 eV lower. Among the states within 0.1 eV of the edge, that vertical distance falls to about 0.10 eV.", "The remaining notes are on the crystal's structure and ground state.", "Its volume ends 8% smaller than in the measured structure from which it began. The calculation leaves out thermal and zero-point expansion."], "on_the_method": {"known_error": "We have no test on crystals of molecules or on bands as narrow as its electrons' and holes', whose masses depend strongly on the functional, and whose real carriers often hop as small polarons."}}, "run_times": {"this_property": ["r²SCAN+rVV10 single point with band energies, 6 runs (48 atoms, 24 k-points): from 6 s (bands at 1 k-point) to 33 s (bands at 320 k-points) on 16 vCPUs (AMD EPYC), summing to 2.0 min.", "BoltzTraP2, band interpolation and Boltzmann transport (48 atoms, 4 bands, 601 irreducible k-points): 7 s on 4 vCPUs (AMD EPYC).", "Together these used 33 vCPU-minutes."]}}